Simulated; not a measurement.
{"property": "XPS core-level shifts at a defect", "host": "cubic BN", "formula": "BN", "space_group": "F-43m", "defect": "B on a site of N", "symbol": "B_N(+2)", "charge": 2, "series": ["Core-level shifts of the host's atoms around native defects in cubic BN"], "method": "Every value is calculated by DFT, and not measured, in the plane-wave PAW program VASP 6.6.1. The cell has 216 sites, on a lattice from r²SCAN in our DFT code, with one mean-value k-point, a cutoff of 410 eV and the PAW files B_GW and N. The start is the lowest state of this charge in an earlier search of many sites, shapes and spins, in r²SCAN and HSE06. Its relaxation is in the meta-GGA r²SCAN, as a closed shell. That state's bonds, charges and core levels are used to choose at most three atoms, within 5.5 Å of the defect. On that structure, r²SCAN, the screened hybrid HSE06 and the GGA PBEsol give each one's binding energy as the difference of two total energies (ΔSCF), without and with a whole core hole. Its electron leaves the cell, the valence electrons relax, and the atoms and the other core electrons are held. The hole has no spin, and there is no spin–orbit coupling. Such an energy holds a constant of the PAW file, so only its shift is given, from a reference in the same supercell. Our own code aligns each cell with the perfect one by its far atoms' core levels, and takes out the potential of a charged defect's images, as Kumagai and Oba's point charges (Phys. Rev. B 89, 195205) in the crystal's calculated static permittivity. Bader charges are from critic2, with the smooth valence density summed in the whole density's basins, so they can differ from all-electron ones. The warm-ups start from neutral atoms' density, which in a charged cell draws a harmless warning from VASP's mixer (BRMIX).", "definitions": "A positive shift is to a higher binding energy. It's that between two peaks of one sample, with one Fermi level, in the limit of few defects. A defect that moves the Fermi level also moves all the peaks together, which isn't counted. A charged defect's own potential is counted, with no screening by free carriers or by a nearby defect of the other sign. The initial-state part is from the Kohn–Sham core level in the ground state, and the screening part is the rest, which is negative where the electrons screen the hole better than at the reference. The final state is the one that an SCF with a closed shell reached, and there are no satellites, widths or intensities. Few atoms lie beside a dilute defect, so a shift doesn't show that its peak could be seen. A small v is a vacancy.", "lab_check": "This method missed its lab check, whose mark was a mean miss of 25%. On 36 shifts of a host's atom with one or two known bonds changed, r²SCAN's mean miss was 0.63 eV, or 56% of the measured shifts' mean size (59% in HSE06 and 52% in PBEsol). Of the 34 that were measured at 0.3 eV or more, it gave 33 the right sign and 1 almost no shift, but it gave the smaller shift of Si–H in silicon the wrong sign. All are lines of O, C, Si, Ge or As, so no metal's line was checked, and none was measured at a lone defect in a bulk crystal. They are of the same bond at a surface, at an interface or in a film, where its strain, screening and charge differ. Our shift was too large in 13 of the 14 where our defect was charged (mostly O–H), and too small in 15 of the 22 where it was neutral. On 6 shifts between two forms of a guest, mostly in heavily doped or implanted samples, r²SCAN's mean miss was 2.55 eV (89%), with every sign right. Most of that miss is from two shifts in SiO₂ between forms of opposite charge, which it made about 2.5 times too large.", "known_error": "In our tests in r²SCAN, a cell about twice as large moved 35 shifts at 16 charged defects by a mean 0.02 eV (1.5% of their mean size) and at most 0.08, and 12 shifts at 6 neutral ones by a mean 0.04 eV (6%) and at most 0.15, at a deep defect in silicon. A cutoff of 600 eV with harder PAW files for the light elements moved 20 shifts by a mean 0.01 eV (0.7%). Like atoms' core levels in the perfect cells differ by up to 0.04 eV, and mostly by under 0.01, so a shift of under 0.1 eV means little. Searching 47 defects again, with three times the random moves, found a state that was over 0.1 eV lower at 5 of their 154 stable charges (3%), all in oxides.", "notes": ["In our test on one pair of gas molecules, the frozen core of this PAW file for B made the B 1s shift 7% larger than all-electron ΔSCF's in PySCF."], "lines": [{"line": "B 1s", "atom": "B1", "which": "part of the defect itself, on no site of B's own or sharing one", "neighbours_in_r²SCAN": "4 B at 1.59 to 1.99 Å", "against": "the line of B in the perfect crystal", "no_value": {"r²SCAN": "With the core hole, the far atoms feel about half of the usual charge or less, by a rough test of ours. So unless a filled defect level is only polarised, the valence band may have given the defect much of an electron, leaving a hole spread over the cell, whose energy this cell can't give."}}, {"line": "N 1s", "atom": "N10", "which": "of the N at and around the defect, the one with the largest initial-state shift, which is on or near a site of its own, 2.5 Å from the nearest part of the defect", "neighbours_in_r²SCAN": "4 B at 1.49 to 1.64 Å", "against": "the line of N in the perfect crystal", "note": "With the hole the far atoms feel only part of the charge that they do of a hole in the perfect crystal (75% in r²SCAN and 68% in PBEsol). So some charge may have fallen towards that hole, or another final state may lie close by, and this shift is less sure.", "shift_eV": {"r²SCAN": 1.49, "HSE06": 1.6, "PBEsol": 1.44}, "agreement_between_methods": "The three methods agree on the sign. They span 0.16 eV, or 11% of their mean size.", "parts_in_r²SCAN_eV": {"initial_state": 1.84, "screening": -0.35}, "alignment_and_images_included_in_r²SCAN_eV": 0.94, "reference_sites_in_r²SCAN": [{"neighbours": "4 B at 1.56 Å", "Bader_charge_e": -2.19}]}, {"line": "B 1s", "atom": "B5", "which": "of the B at and around the defect, the one with the largest initial-state shift, which is bonded to the defect's own B", "neighbours_in_r²SCAN": "3 N at 1.49 Å and 1 B at 1.99 Å", "against": "the line of B in the perfect crystal", "no_value": {"r²SCAN": "With the core hole, the far atoms feel about half of the usual charge or less, by a rough test of ours. So unless a filled defect level is only polarised, the valence band may have given the defect much of an electron, leaving a hole spread over the cell, whose energy this cell can't give."}}], "structure_in_r²SCAN": {"shape": "One B lies on a 4-fold site of N, with 4 B at 1.59 to 1.99 Å.", "largest_force_eV_per_Å": 0.02, "triplet_above_the_closed_shell_at_this_structure_and_k_point_eV": 0.82, "nearest_and_most_shifted_atoms": {"columns": "atom, x, y and z (Å from the defect's middle), and initial-state shift (eV; B 1s and N 1s) from its own site in the perfect crystal, or for one of the defect's own atoms from its reference", "rows": ["B1 0.000 0.000 0.000 +0.66", "B2 1.022 0.657 -1.020 +0.13", "B3 -1.032 0.649 1.034 +0.30", "B4 -1.049 -1.323 -1.039 +1.79", "B5 1.041 -1.324 1.052 +1.80", "N6 -1.824 1.538 0.006 +1.52", "N7 -0.004 1.538 1.827 +1.52", "N8 0.003 1.546 -1.826 +1.40", "N9 1.828 1.546 0.000 +1.40", "N10 -1.788 -0.263 -1.783 +1.84", "N11 1.785 -0.263 1.791 +1.84", "N12 1.855 -0.270 -1.852 +1.11", "N13 -1.859 -0.273 1.862 +1.15", "N14 0.003 -2.061 -1.790 +1.72", "N15 1.792 -2.061 0.000 +1.72", "N16 -1.800 -2.065 0.008 +1.68", "N17 -0.006 -2.065 1.802 +1.68"]}, "primitive_cell_Å": ["1.8049 -1.8049 0.0000", "-1.8049 0.0000 -1.8049", "1.8049 1.8049 0.0000"], "supercell_matrix": [[-3, 0, 3], [-3, 0, -3], [-3, -6, -3]], "nearest_image_Å": 10.8}, "run_times": ["r²SCAN relaxation in VASP, with core levels and a triplet's single point (216 atoms): 493 s on 16 vCPUs (AMD EPYC).", "r²SCAN relaxation of the perfect cell in VASP, with core levels (216 atoms): 154 s on 16 vCPUs (AMD EPYC).", "r²SCAN single point in VASP, and its Bader charges in critic2, 2 runs (216 atoms): 99 to 168 s each on 16 vCPUs (AMD EPYC).", "r²SCAN single points without a core hole and with each, in VASP, from a semilocal warm-up, 3 runs (216 atoms): 161 to 460 s each on 16 vCPUs (AMD EPYC).", "HSE06 single point without a core hole, in VASP, from a semilocal warm-up, 2 runs (216 atoms): 555 to 632 s each on 16 vCPUs (AMD EPYC, Intel Xeon).", "HSE06 single point with a core hole, in VASP, from a semilocal warm-up, 2 runs (216 atoms): 319 to 514 s each on 16 vCPUs (AMD EPYC, Intel Xeon).", "PBEsol single points without a core hole and with each, in VASP, from a semilocal warm-up, 2 runs (216 atoms): 101 to 214 s each on 16 vCPUs (AMD EPYC, Intel Xeon).", "PBEsol single point without a core hole, in VASP, from a semilocal warm-up (216 atoms): 150 s on 16 vCPUs (AMD EPYC)."]}